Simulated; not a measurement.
{"formula": "TlRhBr6", "space_group": "C2/m", "property": "orbital make-up of the electronic states", "method": {"name": "r²SCAN+rVV10, with Löwdin's projections of the states", "program": "our DFT code", "known_error": "In our tests on 61 crystals, our DFT code and VASP agreed within 0.05 eV on a centre and 1 point on a share nine times in ten, but another choice of orbitals often changes a share by 10 to 60% of itself, and typically moves a centre by 0.1 eV, or by 0.3 for an early metal's d and 0.7 for a metal's p."}, "notes": ["Our DFT code projects the states on free atoms' orbitals, made orthogonal by Löwdin's method, and our own script averages over energy, so counts and shares are approximate.", "A shell's centre is the mean energy of the middle 80% of its filled states, over all its element's atoms, and its marks are the means around their 10% and 90% points. Its count includes its share of the bonds, so a formally empty shell has one too.", "Energies are from the valence-band top, and states are counted down to −12 eV, or −17 for Tl 6s, Tl 6p and Br 4p. A shell may have gaps between its marks, so its centre is a mean and needn't be a level. Weight in a distant band can pull a mark far out, and the centre too.", "The shares of the highest filled and the lowest empty state are means over any states that are degenerate with them. Those within 0.3 eV can differ, since a flatter band nearby can outweigh that state.", "The rest of the states lies in shells that aren't named, such as most elements' outer s, or in no orbital, as between the atoms. Most metals' empty p shells aren't projected on, so their neighbours' counts and shares take in part of that weight.", "These states are calculated without spin–orbit coupling, which would split Br 4p and Tl 6p.", "The remaining notes are on the crystal's structure and ground state.", "In our tests on compounds of Rh, Ir, Pd, Pt or Au with oxygen or a halogen, the gap in r²SCAN+rVV10 was typically 30 to 50% narrower than HSE06's, which may itself be too wide."], "caution": "The crystal's structure or ground state is in some doubt; see the notes after the results.", "structure": {"cell": {"a": 8.039, "b": 10.219, "c": 6.887, "beta": 110.58}, "sites": [["Tl", "2a", 0, 0, 0], ["Rh", "2c", 0, 0, 0.5], ["Br", "4i", 0.2664, 0, 0.3961], ["Br", "8j", 0.1298, 0.1697, 0.7703]], "relaxed_in": "r²SCAN+rVV10", "starting_structure": "a calculated one from the Alexandria database"}, "values": {"filled_shells": {"Tl 6s": {"electrons_per_atom": 1.3, "centre_eV": -5.79, "lower_mark_eV": -9.7, "upper_mark_eV": -2.2}, "Tl 6p": {"electrons_per_atom": 1.3, "centre_eV": null, "lower_mark_eV": null, "upper_mark_eV": -1.4}, "Rh 4d": {"electrons_per_atom": 7.8, "centre_eV": -2.14, "lower_mark_eV": -4.1, "upper_mark_eV": -0.2}, "Br 4p": {"electrons_per_atom": 5.2, "centre_eV": -2.15, "lower_mark_eV": -4.2, "upper_mark_eV": -0.6}}, "shares_within_0.3_eV_of_the_valence_band_top_percent": {"Br 4p": 50, "Rh 4d": 48, "Tl 6p": 1, "the rest": 1}, "shares_within_0.3_eV_of_the_conduction_band_bottom_percent": {"Br 4p": 57, "Tl 6s": 34, "Rh 4d": 6, "the rest": 3}, "shares_of_the_highest_filled_state_percent": {"Br 4p": 52, "Rh 4d": 48, "the rest": 1}, "shares_of_the_lowest_empty_state_percent": {"Br 4p": 53, "Tl 6s": 29, "Rh 4d": 14, "the rest": 4}}, "ground_state": {"method": "r²SCAN+rVV10", "program": "our DFT code", "energy_above_hull_meV_per_atom": 68, "magnetic_order": "none"}, "notes_on_the_results": {"notes": ["Part of Tl 6p lies far down, among the s bands, which pull its lower mark down to −14.8 eV, and can pull its centre too, which comes out at −6.66 eV, so neither is given as a value.", "The remaining notes are on the crystal's structure and ground state.", "Started from a learned potential's guess instead, DFT relaxes the crystal into another form, with space group C2/m and 30.61 Å³ per atom, which is 18 meV per atom lower, and which the energy above the hull doesn't count."]}, "run_times": {"this_property": ["Our DFT code, r²SCAN+rVV10 single point with density of states (8 atoms, 4×4×4 k-mesh, 9×9×9 k-mesh for the density of states): 27 s on 16 vCPUs (Intel Xeon)."]}}